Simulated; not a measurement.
{"formula": "LaCo2GaN", "space_group": "Cmcm", "property": "magnetocrystalline anisotropy and orbital moments", "method": {"name": "r²SCAN with spin–orbit coupling, in the projected form, by second variation, summed by tetrahedra, without the spins' canting", "program": "dft", "known_error": "On 20 ferromagnetic metals in our tests, given their measured structures and orders, it had the measured easy direction for 16 and the anisotropy constant within a factor of two for 10, but another order can reverse its sign. r²SCAN has no unique form for spins that can tilt. On 60 random magnets with small cells, in the DFT code but with smearing, older PAW data and coarser k-meshes, the spin–orbit part in its multicollinear form, which we trust less, differed from the projected form's by a median of 21%, and had the other sign for 6."}, "notes": ["The anisotropy is for 0 K, and includes the dipolar energy. We haven't tested the orbital moments against measurements.", "The remaining notes are on the crystal's structure and ground state.", "r²SCAN can give a metal moments that are too large, or that the real one lacks, and can choose the wrong order.", "r²SCAN puts the magnetic metals Cr, Fe and Co too low in energy beside many of their compounds, so this crystal's energy above the hull may be too high."], "caution": "The crystal's structure or ground state is in some doubt; see the notes after the results.", "structure": {"cell": {"a": 3.916, "b": 11.087, "c": 6.882}, "sites": [["La", "4c", 0, 0.4445, 0.25], ["Co", "8f", 0, 0.1587, 0.0616], ["Ga", "4c", 0, 0.7249, 0.25], ["N", "4a", 0, 0, 0]], "relaxed_in": "r²SCAN", "starting_structure": "a calculated one from the Alexandria database"}, "values": {"anisotropy_constant_MJ_per_m3": 0.55, "anisotropy_energy_meV_per_magnetic_atom": 0.13, "easy_axis": "c", "hard_axis": "[1 0.51 0]", "direction_is_clear_of_the_k_point_error": true, "orbital_moments_μB": {"spins along c": {"La": -0.002, "Co": 0.088}, "spins along [1 −0.24 0]": {"La": -0.006, "Co": 0.075}}}, "ground_state": {"method": "r²SCAN", "program": "dft", "energy_above_hull_meV_per_atom": 137, "magnetic_order": "antiferromagnetic"}, "notes_on_the_results": {"notes": ["In the calculated order, spins are parallel out to 2.59 Å, and opposed in half of the Co–Co pairs at 2.94 Å and in all at 3.62 Å. The real crystal's pattern can be another.", "Spin–orbit coupling is added to the collinear state by second variation. In r²SCAN the spin moments within atomic spheres are Co ±1.36 μB.", "The easiest direction is c. Spins along [1 −0.24 0] cost 0.127 meV per magnetic atom more, and along [1 0.51 0], the hardest, 0.272. The barrier between the first two is K = 0.55 MJ/m³, to within about 0.05 from the k-points and how they are summed. The order has less symmetry than the crystal, and this is for the domain whose spins are reversed by the shortest step along [1 −1 0] and kept by that along [110].", "In meV per magnetic atom, the energy along [1 −0.24 0] less that along c is made of +0.097 from spin–orbit coupling in second variation with smearing, +0.023 from removing the smearing and +0.007 from the dipolar fields between the atoms (without a sample's shape). Half the change in each element's spin–orbit energy is La +0.029, Co +0.059, Ga +0.011, N −0.001. That splits what two elements cause together equally between them, and would add up to the first part if second order were exact.", "Orbital moments are means over a site's atoms, projected on orthogonalised (Löwdin) atomic orbitals, in second variation, and positive where parallel to the atom's spin.", "The dipolar part is summed over the spin density of the run without spin–orbit coupling. It leaves out each atom's field on itself, taking an atom to be all the points that lie nearest to it.", "In its projected form, r²SCAN sees the spin density only along the direction that is being tested, so a tilt of the spins away from that direction has no exchange field. Symmetry lets the spins cant when they lie along some of these directions. The projected form leaves out the energy of that canting, which can exceed the whole anisotropy, and reverse its sign.", "The finest k-mesh has 1,152 points. The directions' energies are summed on it by tetrahedra, which have no smearing but converge more slowly with the k-mesh. The density, the spin and orbital moments and the elements' shares have a Gaussian smearing of 0.1 eV. The PAW data and the cutoff, of 561 eV, are the defaults of the DFT code.", "The remaining notes are on the crystal's structure and ground state.", "In its magnetic order, a distortion strains the crystal by up to 0.2% and shifts atoms by up to 0.02 Å, which is averaged out in the structure that is given."]}, "run_times": {"this_property": ["r²SCAN single point (20 atoms, 144 k-points, spin-polarised): 37 s on 16 vCPUs (Intel Xeon).", "NumPy and SciPy, dipolar sum over the spin density: 7 s on 16 vCPUs (Intel Xeon).", "r²SCAN single point with force-theorem magnetic anisotropy, continued from the converged state (20 atoms, 144 k-points, 1,152-point k-mesh for the non-self-consistent bands, spin-polarised): 8.2 min on 16 vCPUs (Intel Xeon).", "Together these used 2.4 vCPU-hours."]}}